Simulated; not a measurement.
{"formula": "NdPt3B", "space_group": "P4mm", "property": "plasma frequency and Fermi velocity", "method": {"name": "r²SCAN", "program": "Our DFT code and BoltzTraP2 26.3.1", "known_error": "In our tests on 28 metals, its plasma frequencies missed the measured ones by 13% in the median and were mostly too high, most of all in the magnets Fe and FeSn, at 1.7 and 2.6 times the measured."}, "notes": ["BoltzTraP2 interpolated the bands from 225 irreducible k-points. The sums over the Fermi surface are at 300 K, without spin–orbit coupling. The plasma frequency is Drude's, unscreened. All electrons are taken to have one mean free path λ, which isn't calculated. Correlations that make electrons heavier are left out.", "The remaining notes are on the crystal's structure and ground state.", "Nd is calculated as trivalent, with its 4f electrons held in the core, so their moment and levels are left out. Its PAW file is pslibrary's, regenerated with an added f projector that was set by agreement with VASP.", "The ground state's values with spin–orbit coupling are our DFT code's without it, plus the changes that VASP finds in r²SCAN, since our DFT code can't add it with our PAW files that hold 4f electrons in the core."], "structure": {"cell": {"a": 4.02, "c": 5.079}, "sites": [["Nd", "1a", 0, 0, 0], ["Pt", "1b", 0.5, 0.5, 0.1162], ["Pt", "2c", 0.5, 0, 0.5168], ["B", "1b", 0.5, 0.5, 0.704]], "relaxed_in": "r²SCAN", "starting_structure": "a measured one from the Crystallography Open Database"}, "values": {"plasma_frequency_eV": 3.78, "rms_fermi_velocity_1e5_m_per_s": 8.66, "resistivity_times_mean_free_path_1e-16_ohm_m2": 30.1, "lowest_plasma_frequency_eV": 3.73, "highest_plasma_frequency_eV": 3.88, "resistivity_times_mean_free_path_along_best_axis_1e-16_ohm_m2": 28.0, "resistivity_times_mean_free_path_along_worst_axis_1e-16_ohm_m2": 31.3}, "ground_state": {"method": "r²SCAN", "program": "our DFT code", "energy_above_hull_meV_per_atom": 0, "magnetic_order_without_4f_moments": "none"}, "notes_on_the_results": {"notes": ["The plasma frequency is 3.73 eV in the ab plane and 3.88 along c, with a root mean square of 3.78. On their own k-mesh, these sums have 0.12 states per eV and atom at the Fermi level.", "The resistivity times λ is 31.3 × 10⁻¹⁶ Ω m² in the ab plane and 28.0 along c, with a harmonic mean of 30.1."]}, "run_times": {"this_property": ["Our DFT code, r²SCAN single point with band energies, 3 runs (5 atoms, 500 k-points): from 11 s (bands at 225 k-points) to 17 s (bands at 320 k-points) on 4 vCPUs (AMD EPYC), summing to 41 s.", "BoltzTraP2, band interpolation and Boltzmann transport, 2 runs (5 atoms, 4 bands): 8 s (100 irreducible k-points) and 8 s (225 irreducible k-points) on 4 vCPUs (AMD EPYC).", "Together these used 3.8 vCPU-minutes."]}}